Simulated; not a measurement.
{"material": "amorphous Si₈₅Al₁₅ oxide", "family": "silicate, aluminate and oxynitride glasses", "design": {"Al": 15, "Mg": 0, "Sr": 0, "La": 0, "Y": 0, "Sc": 0, "Ta": 0, "Ti": 0, "nitrogen": 0}, "nominal_atomic_percent": {"Si": 29.06, "Al": 5.13, "O": 65.81}, "method": "A learned potential (a NEP fitted to r²SCAN) cooled 16 melts of about 398 atoms from 4050 K at 7 K/ps in LAMMPS. Anions were kept from pairing in the melts, and any percentage of N in the name is of the anions. The densities and neighbours are the potential's, at 300 K, over the 16 that stayed amorphous. The mean coordination counts the anions around a cation, which lie within 2.4 Å of Al and 2.1 Å of Si. The neighbours are counted in the same way. The rest are means over small cells, which the potential quenched faster. r²SCAN in the DFT code relaxed the atoms without spin, in a cell whose volume the potential had set, and HSE06 was run on the result. A gap lies between a cell's highest filled and lowest empty levels at Γ, so tail and defect states count. The formation energy is from the elements' crystals and O₂ and N₂ molecules, with no correction. The quench is many orders of magnitude faster than any real melt's, and the glass has no hydrogen or pores, so a deposited film may be denser or lighter. This composition may crystallise or unmix when it is really melted.", "check_against_measurements": {"summary": "This method's density was compared with 56 measurements on bulk silicate, aluminate and oxynitride glasses, of which 23 were new after the potential's last refit. It was 4% low on average and 11% low at worst, in the only glass with Ta, and a change between two glasses was off by 3.7% (root mean square). Only one glass had Ti, and every one with nitrogen also had Mg, Sr, Sc, Y or La. The number density is the same quantity over the known mean mass, so it has the same errors. No deposited film was compared, and nor was any gap, formation energy or coordination number.", "properties": {"density": {"bar": "met", "least_change_taken_as_resolved": "8%"}, "number density": {"bar": "met", "least_change_taken_as_resolved": "8%"}}}, "density_g_per_cm3": {"mean": 2.246, "standard_error": 0.007}, "atoms_per_nm3": {"mean": 67.368, "standard_error": 0.215}, "mean_coordination": {"mean": 4.01, "standard_error": 0.003}, "formation_energy_ev_per_atom": {"mean": -2.918, "standard_error": 0.009}, "r2scan_gap_ev": {"mean": 5.055, "standard_error": 0.121}, "hse06_gap_ev": {"mean": 6.168, "standard_error": 0.12}, "each_glass_density_g_per_cm3": [2.289, 2.247, 2.263, 2.197, 2.209, 2.22, 2.257, 2.303, 2.276, 2.227, 2.224, 2.245, 2.243, 2.263, 2.241, 2.227], "neighbours": {"Al": {"O": {"number": 4.067, "distance_angstrom": 1.792}}, "Si": {"O": {"number": 4.0, "distance_angstrom": 1.626}}}, "small_cells": {"asked": 6, "relaxed": 6, "with_hse06": 6, "whose_relaxation_ended_early": 0, "with_crystalline_order": 0}, "run_times": ["a learned potential's quench at 7 K/ps in LAMMPS, 4 melts to a run, 4 runs (398 to 400 atoms): 3,252 to 4,182 s each on 4 vCPUs (AMD EPYC).", "a learned potential's quench of 6 small cells in LAMMPS (79 atoms): 290 s on 4 vCPUs (AMD EPYC).", "r²SCAN relaxation, 6 runs (79 atoms): 15 to 55 s each on 16 vCPUs (AMD EPYC, Intel Xeon).", "r²SCAN single point, 6 runs (79 atoms): 5 to 8 s each on 16 vCPUs (AMD EPYC).", "HSE06 single point, 6 runs (79 atoms): 11 to 18 s each on 16 vCPUs (AMD EPYC)."]}